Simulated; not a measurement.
{"formula": "GdC2", "space_group": "I4/mmm", "property": "relaxed structure and ground state", "method": {"name": "PBE+D3", "program": "dft", "in_general": "The crystal is relaxed with density functional theory in a plane-wave PAW code, using PBE+D3, with spin. That is PBE, a GGA functional, with the D3(BJ) correction for dispersion forces. DFT starts from a learned potential's guess (PET-MAD or PET-OMat) where that lies near the starting structure, and from the starting structure too where the guess goes far. A few collinear magnetic orders are tried wherever a moment survives, and the relaxation keeps the starting symmetry unless such an order lowers it. All this is at 0 K, for perfectly ordered crystals, without zero-point energy, spin–orbit coupling or a Hubbard U."}, "structure": {"cell": {"a": 3.691, "c": 6.23}, "sites": [["Gd", "2a", 0, 0, 0], ["C", "4e", 0, 0, 0.3958]], "relaxed_in": "PBE+D3", "starting_structure": "a calculated one from the Materials Project", "before_relaxation": {"space_group": "I4/mmm", "cell": {"a": 3.723, "c": 6.265}, "sites": [["Gd", "2a", 0, 0, 0], ["C", "4e", 0, 0, 0.3968]]}}, "values": {"volume_Å3_per_atom": 14.14, "density_g_per_cm3": 7.09, "formation_energy_eV_per_atom": -0.211, "band_gap_eV": 0.0, "magnetic_order": "antiferromagnetic", "net_spin_moment_μB_per_formula_unit": 0.0, "largest_atomic_spin_moment_μB": 6.81}, "notes_on_the_results": {"notes": ["Relaxed GdC₂: space group I4/mmm, 3 atoms in the primitive cell, 14.14 Å³ per atom, 7.09 g/cm³", "Neighbours: Gd has 10 C (2 at 2.47 and 8 at 2.69 Å) and 4 Gd at 3.69 Å. C has 1 C at 1.30 Å and 5 Gd (1 at 2.47 and 4 at 2.69 Å).", "Formation energy: −0.211 eV per atom, from hcp Gd (space group P6_3/mmc, antiferromagnetic in PBE+D3, unlike the real metal) and graphite (space group P6_3/mmc).", "Magnetism: antiferromagnetic, with no net moment. Spins are parallel out to 3.69 Å, and opposed in all of the Gd–Gd pairs at 4.06 Å and in none at 5.22 Å. The spins form alternating (001) layers, 3.1 Å apart. The moments within atomic spheres, whose radii are about 0.4 of each atom's shortest bond and so grow with it, are Gd ±6.81 μB.", "This is the lowest state found from seven collinear starts. On the structure relaxed from parallel spins, rougher runs with fewer k-points give the states these energies in meV per Gd, by the share of Gd–Gd pairs that are opposed: this order (none at 3.69 Å, all at 4.06 Å and none at 6.23 Å), −13.1; half at 3.69 Å, half at 4.06 Å and all at 6.23 Å, −9.2; half at 3.69 Å, half at 4.06 Å and none at 6.23 Å, −1.8; none at 3.69 Å, half at 4.06 Å and all at 6.23 Å, −1.1; parallel, 0; all at 3.69 Å, half at 4.06 Å and none at 6.23 Å, +4.2. With the full k-points, and relaxed only where that promised a gain, this state lies 15.1 meV per Gd below parallel spins. Relaxing this order promised next to no gain, so its structure is the one to which the parallel start relaxed. The list leaves out further states, from +4.9 up.", "Band gap (PBE+D3): none, so it is a metal. The density of states at the Fermi level, averaged over about 0.1 eV, is 0.32 per eV per atom."]}, "run_times": {"this_calculation": ["PBE+D3 single point, 11 runs (spin-polarised): from 3 s (3 atoms, 200 k-points) to 11 s (6 atoms, 2,744 k-points) on 4 vCPUs (AMD EPYC), summing to 61 s.", "PBE+D3 relaxation (3 atoms, 800 k-points, spin-polarised, 6 steps): 6 s on 4 vCPUs (AMD EPYC).", "PBE+D3 relaxation (3 atoms, 5,488 k-points, spin-polarised, 6 steps): 12 s on 16 vCPUs (Intel Xeon).", "PBE+D3 single point with band energies (6 atoms, 2,744 k-points, bands at 233 k-points, spin-polarised): 8 s on 16 vCPUs (AMD EPYC).", "s-dftd3, D3 dispersion energies at several volumes (3 atoms): 1 s on 4 vCPUs (Intel Xeon).", "Together these used 9.9 vCPU-minutes."]}}